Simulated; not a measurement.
{"formula": "C3H6N7NaO2", "space_group": "C2/c", "property": "surface energy and band edges", "of": {"face": "(0 0 1)", "terminations": ["Na, with H2N2 at 0.43 Å beneath it as cut", "H2N2, with H2N2O2 at 0.54 Å beneath it as cut"]}, "method": {"name": "r²SCAN+rVV10 on a slab", "program": "dft"}, "notes": ["The cut breaks 2.9 Na–O (2.32 to 2.36 Å) and 1.5 Na–N (2.62 Å) bonds per nm², besides 5.8 H···N (1.79 to 1.95 Å) hydrogen bonds, for the two new faces together.", "The slab's two sides differ, so its energy and stress are their means, and any pair of numbers is in the order of the terminations.", "The slab is bare and stoichiometric. A learned potential (PET-OMat) chose its cut.", "The remaining notes are on the crystal's structure and ground state.", "The gap in r²SCAN+rVV10 is typically 20 to 30% too narrow, by our tests."], "caution": "Some of these results are doubtful; see the notes after them.", "values": {"mean_surface_energy_J_per_m2": null, "ionisation_energy_eV": null, "electron_affinity_eV": null}, "structure": {"cell": {"a": 12.855, "b": 10.727, "c": 12.511, "beta": 119.43}, "sites": [["Na", "4a", 0, 0, 0], ["Na", "4e", 0, 0.0069, 0.25], ["C", "8f", 0.0028, 0.4866, 0.8769], ["C", "8f", 0.1714, 0.3464, 0.7103], ["C", "8f", 0.2117, 0.4558, 0.2291], ["O", "8f", 0.0827, 0.1407, 0.4215], ["O", "8f", 0.0818, 0.1356, 0.9116], ["N", "8f", 0.0509, 0.4002, 0.4018], ["N", "8f", 0.0837, 0.3962, 0.9149], ["N", "8f", 0.1191, 0.4617, 0.6832], ["N", "8f", 0.1687, 0.4226, 0.4585], ["N", "8f", 0.1877, 0.4572, 0.966], ["N", "8f", 0.1868, 0.0164, 0.2194], ["N", "8f", 0.2129, 0.1429, 0.2315], ["H", "8f", 0.0542, 0.2269, 0.4045], ["H", "8f", 0.0831, 0.227, 0.9147], ["H", "8f", 0.1205, 0.2609, 0.6853], ["H", "8f", 0.1663, 0.1102, 0.9583], ["H", "8f", 0.1696, 0.1457, 0.4609], ["H", "8f", 0.1976, 0.356, 0.2215]], "relaxed_in": "r²SCAN+rVV10", "starting_structure": "a measured one from the Crystallography Open Database", "slab": {"atoms": 152, "thickness_A": 21.8, "surface_cell": {"a": 8.37, "b": 8.37, "gamma": 100.3}}}, "ground_state": {"method": "r²SCAN+rVV10", "program": "dft", "energy_above_hull_meV_per_atom": 222, "magnetic_order": "none"}, "notes_on_the_results": {"notes": ["As cut, the slab has an electric field inside, from a polar cut or from charge that passes between its sides, and it wasn't relaxed. Another termination of this face needn't have one. Such a field tilts a slab's levels, and makes its energy depend on its thickness. So its figures are unreliable, and none is given as a value."], "on_the_method": {"known_error": "None applies, since it gives no value."}}, "run_times": {"this_property": ["The learned potential PET-OMat, first guess at the structure, which DFT may not use (76 atoms): 35 s on 4 vCPUs (Intel Xeon).", "The learned potential PET-OMat, screening and relaxations of candidate slabs, 9 runs: from 7 s (at most 128 atoms) to 17 min (at most 200 atoms, 7 faces) on 16 vCPUs, summing to 60 min.", "r²SCAN+rVV10 single point, 29 runs: from 14 s (76 atoms, 30 k-points) to 9.9 min (228 atoms, 35 k-points, cell with vacuum) on 16 vCPUs, summing to 57 min.", "r²SCAN+rVV10 relaxation in a fixed cell, 7 runs (cell with vacuum): from 81 s (152 atoms, 2 k-points, 14 steps) to 6.1 min (152 atoms, 4 k-points, 43 steps) on 16 vCPUs (AMD EPYC), summing to 18 min.", "r²SCAN+rVV10 single point with band energies, 5 runs: from 5 s (76 atoms, 9 k-points, bands at 1 k-point) to 4.0 min (228 atoms, 6 k-points, bands at 17 k-points, cell with vacuum) on 16 vCPUs, summing to 10 min.", "HSE06 single point with band energies (76 atoms, 9 k-points, bands at 1 k-point): 23 s on 16 vCPUs (AMD EPYC).", "HSE06 single point, 3 runs (152 atoms, 2 k-points, cell with vacuum): 94 s to 2.0 min each on 16 vCPUs (AMD EPYC), summing to 5.2 min.", "Together these used 40 vCPU-hours.", "These runs were for 9 cuts of its faces together."]}}